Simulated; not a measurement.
{"formula": "Li2ZnSnSe4", "space_group": "Pc", "property": "point defect", "of": {"defect": "Mg on Li's site", "site": ["Li", "2a", 0.2534, 0.335, 0.755]}, "method": {"name": "r²SCAN supercell at one k-point, searched from several starting structures in PBEsol, corrected for its size, and set against HSE06's band edges", "program": "VASP 6.6.1, with our DFT code for the band edges and the permittivity, and pydefect 0.10.1 for the correction"}, "notes": ["The remaining notes are on the crystal's structure and ground state.", "The gap in r²SCAN is typically 20 to 30% too narrow, by our tests."], "caution": "Some of these results are doubtful; see the notes after them.", "structure": {"cell": {"a": 6.732, "b": 7.068, "c": 10.738, "beta": 128.78}, "sites": [["Li", "2a", 0, 0.1598, 0], ["Li", "2a", 0.2534, 0.335, 0.755], ["Zn", "2a", 0.7475, 0.3249, 0.2509], ["Sn", "2a", 0.4995, 0.1729, 0.5028], ["Se", "2a", 0.1166, 0.1822, 0.4982], ["Se", "2a", 0.382, 0.3277, 0.2515], ["Se", "2a", 0.6275, 0.1673, 0.0086], ["Se", "2a", 0.8689, 0.3455, 0.7507]], "relaxed_in": "r²SCAN", "starting_structure": "a measured one from the Crystallography Open Database"}, "values": {"host_band_gap_eV": 2.57, "stable_charges": null, "transition_levels": [{"charges": "+1/0", "above_valence_band_eV": null, "below_conduction_band_eV": null}, {"charges": "0/-1", "above_valence_band_eV": null, "below_conduction_band_eV": null}], "formation_energy_with_fermi_level_at_valence_band_top_eV": {"+1": -1.09, "0": null, "-1": 3.11}, "formation_energy_with_fermi_level_in_mid_gap_eV": null, "growth_for_these_energies": {"favours_the_defect": "most", "chemical_potentials_from_elements_at_0_K_eV": {"Mg": -2.58, "Li": -2.13}, "in_equilibrium_with": ["solid ZnSe from the Materials Project", "solid MgSe from the Materials Project", "solid SnSe from the Materials Project"]}, "unpaired_electrons": {"+1": 0, "0": 1, "-1": 0}}, "ground_state": {"method": "r²SCAN", "program": "our DFT code", "energy_above_hull_meV_per_atom": 0, "magnetic_order": "none"}, "notes_on_the_results": {"notes": ["Charges from +1 to −3 were calculated, in a supercell of 48 atoms whose images lie 9.8 Å apart. There, at one mean-value k-point, away from Γ, VASP relaxed 24 defect structures with PBEsol, and then, with r²SCAN, the best at each charge that the defect held. A relaxation stops, often at its first step in the second functional, once it is predicted to gain under 4 meV more in the first or 8 meV in the second, and that gain is counted. One that runs out of steps may have up to 50 meV left. The size correction (after Kumagai and Oba) uses a static permittivity of 7.5 to 8.3 by axis. Of two sites it is on the one that is lowest at a charge of +1, by 0.02 eV in PBEsol. Its other charges were started only there, and on another site its levels may differ.", "Aligned by the mean electrostatic potential, HSE06's valence-band top lies 0.31 eV below r²SCAN's, and its conduction-band bottom 0.19 eV above r²SCAN's, whose gap is 2.07 eV with the supercell's settings. These values leave out spin–orbit coupling, which narrows the ground state's gap by 0.10 eV. Unless it is said below, a deep level stays put while those edges move, so its depth changes by that edge's shift.", "The charges' crossing (+1/−1) lies 2.10 eV above the valence-band top.", "At a charge of +1, it has 4 Se at 2.60 Å, where Li had 4 Se at 2.54 to 2.56 Å. At a charge of −1, it has 4 Se at 2.52 to 2.61 Å, where Li had 4 Se at 2.54 to 2.56 Å, and one Se atom has moved 1.0 Å towards the defect's site. At a charge of 0 the defect has the localised electron. 29% of its orbital is on one Sn, with 57% in all on four Se nearby. The Sn's 4 bonds to Se, of 2.52 to 2.59 Å, lengthen by between 0.12 and 0.19 Å.", "The following capture's numbers are only for information, and aren't settled, since the energy of one of its two charges isn't. At a charge of 0 the defect can capture a hole from the valence-band top, which frees 1.92 eV. The atoms then move, by 3.5 amu^½ Å in mass-weighted distance, and give 0.55 eV to phonons, so the emission peaks at 1.37 eV. Of that relaxation, 0.09 eV is the correction for the cell's size, mostly for the ions' polarisation beyond it. The motion and its forces are only those within the cell. By the forces that set off that motion, the phonons' mean energy is 23 meV, and so the Huang–Rhys factor is 24. That makes the band 0.27 eV wide at half its height in the cold, and 0.41 eV at 300 K. The two states' parabolas cross 0.85 eV up, which is the classical barrier to capture without light. Any error in HSE06's gap passes into these energies.", "At a charge of 0 the electron is loosely trapped. In our tests such ones came out up to 1.1 eV deeper than in HSE06, so that charge's energy and levels aren't settled. That charge may be the lowest in mid-gap, so the energy there isn't settled.", "These numbers aren't settled, and are only for information. The charges that came out stable are +1, 0 and −1. With the Fermi level at the valence-band top, the formation energy came out at 0.83 eV at a charge of 0. A localised carrier's energy is from an orbital of the distorted cell without it, and moves with its band edge from r²SCAN to HSE06. Counted from the valence-band top, the runs put the level (+1/0) at 1.93 eV and the level (0/−1) at 2.27 eV. In mid-gap the formation energy came out at 0.19 eV.", "With the Fermi level less than 1.09 eV above the valence-band top its energy is below zero, so it would form until it had pushed the Fermi level back.", "Only the nearest neighbours are listed, so longer bonds may be left out. HSE06 often makes so wide a gap too narrow, by a few tenths of an eV or, in the widest, by over 2 eV, so levels may lie further from one edge or both than is given, and one just inside the true gap may be missed. The edges' error also passes into the formation energies of charged states, and of those with a shallow or localised carrier."], "on_the_method": {"known_error": "Twenty donors' levels were 0.15 eV from measured ones on average, but the seven deeper than 0.1 eV were 0.4 off and the worst 1.4; formation energies were 0.5 eV off for Schottky and Frenkel pairs, nearly all in halides, and a like calculation of neutral oxygen vacancies was 0.8 eV off."}}, "run_times": {"this_property": ["Our DFT code, r²SCAN single point (16 atoms, 36 k-points): 26 s on 4 vCPUs (Intel Xeon).", "Our DFT code, HSE06 single point with band energies (16 atoms, 36 k-points, bands at 3 k-points): 4.6 min on 16 vCPUs (Intel Xeon).", "Our DFT code, r²SCAN single point with band energies (16 atoms, 54 k-points, bands at 4 k-points): 28 s on 4 vCPUs (Intel Xeon).", "Our DFT code, r²SCAN DFPT Γ-point phonons, permittivity and Born charges with their ground state (16 atoms, 36 k-points, further k-points of its own for the field's response): 2.0 min on 16 vCPUs (AMD EPYC).", "pydefect, finite-size charge corrections, 29 runs: 2 to 3 s each on 4 vCPUs (AMD EPYC), summing to 69 s.", "Its runs, timed or not, include those on the perfect crystal, and any on an element, but not those behind its hull of competing phases."]}}